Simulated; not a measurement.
{"material": "amorphous Al₂Sn₂O₇ on GaN", "family": "amorphous insulators on GaN and silicon carbide", "design": {"channel": "GaN", "host": "Al", "guest": "Sn", "share": 0.5, "nitrogen": 0}, "what": "one periodic stack of amorphous Al₂Sn₂O₇ and GaN(0001), with two interfaces", "formula": "Al22Ga120Sn22H18N120O86", "method": "Quenched from the melt with the learned potential PET-MAD, and partly relaxed in r²SCAN with the channel's inner planes held. The barriers use this stack's line-up, HSE06 edges for the channel, and dielectric-dependent PBE0 edges for the vibrating glass. The channel is two mirrored halves, whose backs are capped with hydrogen and face each other across a gap.", "check_against_measurements": {"summary": "Barriers for holes were compared with 18 photoemission values from three groups, mostly of simple oxides on GaN. A change of insulator within one group's values was 0.63 eV off, against 1.03 eV for predicting no change, but among the metal oxides alone it was hardly better than predicting no change. Barriers for electrons failed the same check (1.6 eV off, no better than no change), and oxynitrides, the interface's own dipole and the other properties are unchecked.", "properties": {"barrier for holes": {"bar": "missed, with an error in a change of 0.63 eV, where 0.5 was allowed and predicting no change gives 1.03", "least_change_taken_as_resolved": "0.65 eV"}}, "failed": {"barrier for electrons": "an error in a change of 1.63 eV, against a bar of 0.50 and 1.60 for predicting no change"}}, "known_limit": "Against 12 measured cases on GaN and SiC, ten of this method's conduction edges were within about 0.8 eV, as often high as low. MgO's was about 3 eV too low, and that of an oxide of Al and Ti 1.5 eV too high. So a change in the barrier for electrons between insulators was no better than predicting none.", "caveats": ["By our own rule, a cell is partly crystallised if its cations' strongest Bragg peak is over half a perfect crystal's. Glassy ones have 0.15 to 0.4 of it, and some lie between.", "The hybrid's gaps of these glasses can miss those of real films by about 2 eV either way. Silica's is 9.9 eV against a measured 8.9 (Afanas'ev and Stesmans, 2000), and MgO's barriers on GaN are 2.3 eV for holes and 0.1 for electrons, against a measured 1.2 and 2.8 (Supardan and colleagues, 2019)."], "against_photoemission": "This very pair wasn't compared. In the check's Al₂O₃ on GaN, the insulator's conduction edge over the channel's valence edge is 0.13 eV above the median of 3 series of measurements (whose values span 0.8 eV), and the barrier for holes is within 0.1 eV of the median of 2 series of measurements (whose values span 0.8 eV). In the check's Al₀.₆₄Ti₀.₃₆O₁.₆₈ on GaN, the insulator's conduction edge over the channel's valence edge is 1.55 eV above one group's measured value, and the barrier for holes is 0.66 eV above one group's measured value. This design may miss by another amount.", "quench_ps": 13.8, "partly_crystallised": false, "strongest_bragg_peak_of_the_cations": 0.282, "barriers_ev": {"electrons": 0.064, "holes": 1.12}, "r2scan_gap_at_one_k_point_ev": 1.993, "largest_force_left_ev_angstrom": 0.077, "structure_from_learned_potential": {"lattice_angstrom": [[9.567, 5.524, 0.0], [-9.567, 5.524, 0.0], [0.0, 0.0, 45.901]], "sites_fractional": [["Ga", 0.0042, 0.501, 0.6081], ["Ga", 0.1697, 0.8284, 0.6088], ["Ga", 0.0032, 0.9955, 0.6108], ["Ga", 0.1694, 0.3229, 0.6093], ["Ga", 0.3304, 0.6541, 0.6125], ["Ga", 0.3355, 0.1616, 0.608], ["Ga", 0.4979, 0.4938, 0.6114], ["Ga", 0.6713, 0.8252, 0.6146], ["Ga", 0.5017, 0.9968, 0.6105], ["Ga", 0.6652, 0.3305, 0.6133], ["Ga", 0.83, 0.6553, 0.6116], ["Ga", 0.8351, 0.1712, 0.6121], ["N", 0.1728, 0.6643, 0.5953], ["N", 0.3362, 0.9957, 0.5954], ["N", 0.1661, 0.1563, 0.595], ["N", 0.3336, 0.4934, 0.5965], ["N", 0.5026, 0.8256, 0.6001], ["N", 0.5019, 0.3315, 0.5969], ["N", 0.665, 0.6615, 0.5975], ["N", 0.8331, 0.9987, 0.5999], ["N", 0.6676, 0.1653, 0.5973], ["N", 0.8317, 0.4907, 0.5965], ["N", 0.9977, 0.8252, 0.5978], ["N", 0.0041, 0.3304, 0.5973], ["Ga", 0.1681, 0.6665, 0.5538], ["Ga", 0.334, 0.9995, 0.5538], ["Ga", 0.1664, 0.1653, 0.5536], ["Ga", 0.3338, 0.4997, 0.5546], ["Ga", 0.5005, 0.8316, 0.556], ["Ga", 0.5012, 0.334, 0.5546], ["Ga", 0.6662, 0.6663, 0.5552], ["Ga", 0.8326, 0.9997, 0.5558], ["Ga", 0.6669, 0.1673, 0.555], ["Ga", 0.8322, 0.4984, 0.5546], ["Ga", 0.9993, 0.8319, 0.5549], ["Ga", 0.0003, 0.3325, 0.5546], ["N", 0.0, 0.5, 0.5407], ["N", 0.1667, 0.8333, 0.5407], ["N", 0.0, 0.0, 0.5407], ["N", 0.1667, 0.3333, 0.5407], ["N", 0.3333, 0.6667, 0.5407], ["N", 0.3333, 0.1667, 0.5407], ["N", 0.5, 0.5, 0.5407], ["N", 0.6667, 0.8333, 0.5407], ["N", 0.5, 0.0, 0.5407], ["N", 0.6667, 0.3333, 0.5407], ["N", 0.8333, 0.6667, 0.5407], ["N", 0.8333, 0.1667, 0.5407], ["Ga", 0.0, 0.5, 0.4981], ["Ga", 0.1667, 0.8333, 0.4981], ["Ga", 0.0, 0.0, 0.4981], ["Ga", 0.1667, 0.3333, 0.4981], ["Ga", 0.3333, 0.6667, 0.4981], ["Ga", 0.3333, 0.1667, 0.4981], ["Ga", 0.5, 0.5, 0.4981], ["Ga", 0.6667, 0.8333, 0.4981], ["Ga", 0.5, 0.0, 0.4981], ["Ga", 0.6667, 0.3333, 0.4981], ["Ga", 0.8333, 0.6667, 0.4981], ["Ga", 0.8333, 0.1667, 0.4981], ["N", 0.1667, 0.6667, 0.4842], ["N", 0.3333, 1.0, 0.4842], ["N", 0.1667, 0.1667, 0.4842], ["N", 0.3333, 0.5, 0.4842], ["N", 0.5, 0.8333, 0.4842], ["N", 0.5, 0.3333, 0.4842], ["N", 0.6667, 0.6667, 0.4842], ["N", 0.8333, 1.0, 0.4842], ["N", 0.6667, 0.1667, 0.4842], ["N", 0.8333, 0.5, 0.4842], ["N", 0.0, 0.8333, 0.4842], ["N", 1.0, 0.3333, 0.4842], ["Ga", 0.1667, 0.6667, 0.4415], ["Ga", 0.3333, 1.0, 0.4415], ["Ga", 0.1667, 0.1667, 0.4415], ["Ga", 0.3333, 0.5, 0.4415], ["Ga", 0.5, 0.8333, 0.4415], ["Ga", 0.5, 0.3333, 0.4415], ["Ga", 0.6667, 0.6667, 0.4415], ["Ga", 0.8333, 1.0, 0.4415], ["Ga", 0.6667, 0.1667, 0.4415], ["Ga", 0.8333, 0.5, 0.4415], ["Ga", 0.0, 0.8333, 0.4415], ["Ga", 1.0, 0.3333, 0.4415], ["N", 0.0, 0.5, 0.4276], ["N", 0.1667, 0.8333, 0.4276], ["N", 0.0, 0.0, 0.4276], ["N", 0.1667, 0.3333, 0.4276], ["N", 0.3333, 0.6667, 0.4276], ["N", 0.3333, 0.1667, 0.4276], ["N", 0.5, 0.5, 0.4276], ["N", 0.6667, 0.8333, 0.4276], ["N", 0.5, 0.0, 0.4276], ["N", 0.6667, 0.3333, 0.4276], ["N", 0.8333, 0.6667, 0.4276], ["N", 0.8333, 0.1667, 0.4276], ["Ga", 0.0, 0.5, 0.3849], ["Ga", 0.1667, 0.8333, 0.3849], ["Ga", 0.0, 0.0, 0.3849], ["Ga", 0.1667, 0.3333, 0.3849], ["Ga", 0.3333, 0.6667, 0.3849], ["Ga", 0.3333, 0.1667, 0.3849], ["Ga", 0.5, 0.5, 0.3849], ["Ga", 0.6667, 0.8333, 0.3849], ["Ga", 0.5, 0.0, 0.3849], ["Ga", 0.6667, 0.3333, 0.3849], ["Ga", 0.8333, 0.6667, 0.3849], ["Ga", 0.8333, 0.1667, 0.3849], ["N", 0.1667, 0.6667, 0.371], ["N", 0.3333, 1.0, 0.371], ["N", 0.1667, 0.1667, 0.371], ["N", 0.3333, 0.5, 0.371], ["N", 0.5, 0.8333, 0.371], ["N", 0.5, 0.3333, 0.371], ["N", 0.6667, 0.6667, 0.371], ["N", 0.8333, 1.0, 0.371], ["N", 0.6667, 0.1667, 0.371], ["N", 0.8333, 0.5, 0.371], ["N", 0.0, 0.8333, 0.371], ["N", 1.0, 0.3333, 0.371], ["H", 0.3333, 1.0, 0.3488], ["H", 0.1667, 0.1667, 0.3488], ["H", 0.3333, 0.5, 0.3488], ["H", 0.5, 0.8333, 0.3488], ["H", 0.6667, 0.6667, 0.3488], ["H", 0.6667, 0.1667, 0.3488], ["H", 0.8333, 0.5, 0.3488], ["H", 0.0, 0.8333, 0.3488], ["H", 1.0, 0.3333, 0.3488], ["Ga", 0.997, 0.5093, 0.9989], ["Ga", 0.1717, 0.8387, 0.9997], ["Ga", 0.9942, 0.9952, 0.9997], ["Ga", 0.1623, 0.3271, 0.9963], ["Ga", 0.3272, 0.6641, 0.0013], ["Ga", 0.3313, 0.1679, 0.9995], ["Ga", 0.4901, 0.4955, 0.9983], ["Ga", 0.6611, 0.8405, 0.0018], ["Ga", 0.5, 0.0094, 0.9999], ["Ga", 0.6656, 0.3395, 0.0019], ["Ga", 0.825, 0.6673, 0.0036], ["Ga", 0.8276, 0.1719, 0.9962], ["N", 0.1638, 0.6687, 0.0145], ["N", 0.3334, 0.0041, 0.015], ["N", 0.162, 0.164, 0.0132], ["N", 0.3228, 0.4954, 0.0138], ["N", 0.4929, 0.8371, 0.0139], ["N", 0.4963, 0.3332, 0.0143], ["N", 0.6544, 0.6683, 0.0145], ["N", 0.8331, 0.0074, 0.0129], ["N", 0.6683, 0.1716, 0.0142], ["N", 0.8326, 0.5038, 0.0156], ["N", 0.9999, 0.8325, 0.014], ["N", 0.9974, 0.3379, 0.0106], ["Ga", 0.166, 0.6668, 0.0565], ["Ga", 0.3336, 0.0007, 0.0566], ["Ga", 0.1666, 0.1669, 0.0558], ["Ga", 0.3315, 0.4985, 0.056], ["Ga", 0.4986, 0.834, 0.0565], ["Ga", 0.4991, 0.3331, 0.0565], ["Ga", 0.6636, 0.666, 0.0568], ["Ga", 0.8341, 0.0022, 0.056], ["Ga", 0.6676, 0.1669, 0.0564], ["Ga", 0.834, 0.5001, 0.0573], ["Ga", 0.0013, 0.8338, 0.0566], ["Ga", 0.0001, 0.3339, 0.0547], ["N", 0.0, 0.5, 0.0705], ["N", 0.1667, 0.8333, 0.0705], ["N", 0.0, 0.0, 0.0705], ["N", 0.1667, 0.3333, 0.0705], ["N", 0.3333, 0.6667, 0.0705], ["N", 0.3333, 0.1667, 0.0705], ["N", 0.5, 0.5, 0.0705], ["N", 0.6667, 0.8333, 0.0705], ["N", 0.5, 0.0, 0.0705], ["N", 0.6667, 0.3333, 0.0705], ["N", 0.8333, 0.6667, 0.0705], ["N", 0.8333, 0.1667, 0.0705], ["Ga", 0.0, 0.5, 0.1132], ["Ga", 0.1667, 0.8333, 0.1132], ["Ga", 0.0, 0.0, 0.1132], ["Ga", 0.1667, 0.3333, 0.1132], ["Ga", 0.3333, 0.6667, 0.1132], ["Ga", 0.3333, 0.1667, 0.1132], ["Ga", 0.5, 0.5, 0.1132], ["Ga", 0.6667, 0.8333, 0.1132], ["Ga", 0.5, 0.0, 0.1132], ["Ga", 0.6667, 0.3333, 0.1132], ["Ga", 0.8333, 0.6667, 0.1132], ["Ga", 0.8333, 0.1667, 0.1132], ["N", 0.1667, 0.6667, 0.1271], ["N", 0.3333, 1.0, 0.1271], ["N", 0.1667, 0.1667, 0.1271], ["N", 0.3333, 0.5, 0.1271], ["N", 0.5, 0.8333, 0.1271], ["N", 0.5, 0.3333, 0.1271], ["N", 0.6667, 0.6667, 0.1271], ["N", 0.8333, 1.0, 0.1271], ["N", 0.6667, 0.1667, 0.1271], ["N", 0.8333, 0.5, 0.1271], ["N", 0.0, 0.8333, 0.1271], ["N", 1.0, 0.3333, 0.1271], ["Ga", 0.1667, 0.6667, 0.1697], ["Ga", 0.3333, 1.0, 0.1697], ["Ga", 0.1667, 0.1667, 0.1697], ["Ga", 0.3333, 0.5, 0.1697], ["Ga", 0.5, 0.8333, 0.1697], ["Ga", 0.5, 0.3333, 0.1697], ["Ga", 0.6667, 0.6667, 0.1697], ["Ga", 0.8333, 1.0, 0.1697], ["Ga", 0.6667, 0.1667, 0.1697], ["Ga", 0.8333, 0.5, 0.1697], ["Ga", 0.0, 0.8333, 0.1697], ["Ga", 1.0, 0.3333, 0.1697], ["N", 0.0, 0.5, 0.1837], ["N", 0.1667, 0.8333, 0.1837], ["N", 0.0, 0.0, 0.1837], ["N", 0.1667, 0.3333, 0.1837], ["N", 0.3333, 0.6667, 0.1837], ["N", 0.3333, 0.1667, 0.1837], ["N", 0.5, 0.5, 0.1837], ["N", 0.6667, 0.8333, 0.1837], ["N", 0.5, 0.0, 0.1837], ["N", 0.6667, 0.3333, 0.1837], ["N", 0.8333, 0.6667, 0.1837], ["N", 0.8333, 0.1667, 0.1837], ["Ga", 0.0, 0.5, 0.2263], ["Ga", 0.1667, 0.8333, 0.2263], ["Ga", 0.0, 0.0, 0.2263], ["Ga", 0.1667, 0.3333, 0.2263], ["Ga", 0.3333, 0.6667, 0.2263], ["Ga", 0.3333, 0.1667, 0.2263], ["Ga", 0.5, 0.5, 0.2263], ["Ga", 0.6667, 0.8333, 0.2263], ["Ga", 0.5, 0.0, 0.2263], ["Ga", 0.6667, 0.3333, 0.2263], ["Ga", 0.8333, 0.6667, 0.2263], ["Ga", 0.8333, 0.1667, 0.2263], ["N", 0.1667, 0.6667, 0.2403], ["N", 0.3333, 1.0, 0.2403], ["N", 0.1667, 0.1667, 0.2403], ["N", 0.3333, 0.5, 0.2403], ["N", 0.5, 0.8333, 0.2403], ["N", 0.5, 0.3333, 0.2403], ["N", 0.6667, 0.6667, 0.2403], ["N", 0.8333, 1.0, 0.2403], ["N", 0.6667, 0.1667, 0.2403], ["N", 0.8333, 0.5, 0.2403], ["N", 0.0, 0.8333, 0.2403], ["N", 1.0, 0.3333, 0.2403], ["H", 0.3333, 1.0, 0.2625], ["H", 0.1667, 0.1667, 0.2625], ["H", 0.3333, 0.5, 0.2625], ["H", 0.5, 0.8333, 0.2625], ["H", 0.6667, 0.6667, 0.2625], ["H", 0.6667, 0.1667, 0.2625], ["H", 0.8333, 0.5, 0.2625], ["H", 0.0, 0.8333, 0.2625], ["H", 1.0, 0.3333, 0.2625], ["O", 0.2224, 0.3668, 0.7481], ["O", 0.1304, 0.9827, 0.7486], ["O", 0.2007, 0.9994, 0.6905], ["O", 0.324, 0.6669, 0.9604], ["Al", 0.1822, 0.6861, 0.9432], ["O", 0.5712, 0.4427, 0.7018], ["O", 0.0283, 0.1884, 0.861], ["O", 0.7837, 0.9964, 0.851], ["O", 0.171, 0.6563, 0.8071], ["O", 0.0032, 0.9157, 0.866], ["O", 0.8656, 0.6785, 0.9173], ["Sn", 0.3104, 0.0659, 0.7282], ["Sn", 0.5846, 0.8479, 0.841], ["O", 0.2683, 0.2381, 0.9058], ["Al", 0.2948, 0.4395, 0.6722], ["O", 0.794, 0.5988, 0.6489], ["Al", 0.6606, 0.2245, 0.9397], ["Sn", 0.9706, 0.3981, 0.677], ["O", 0.894, 0.0284, 0.6993], ["Al", 0.3588, 0.0092, 0.9395], ["O", 0.4137, 0.0966, 0.8011], ["Al", 0.1856, 0.1392, 0.6688], ["O", 0.331, 0.6856, 0.7497], ["O", 0.5918, 0.7809, 0.7295], ["Al", 0.9605, 0.2239, 0.9343], ["O", 0.3933, 0.2457, 0.7488], ["O", 0.6451, 0.4629, 0.8562], ["O", 0.8219, 0.493, 0.8058], ["O", 0.7781, 0.8365, 0.8965], ["O", 0.4671, 0.1429, 0.694], ["O", 0.3144, 0.2795, 0.6926], ["O", 0.298, 0.604, 0.6522], ["O", 0.8535, 0.7629, 0.6985], ["O", 0.2749, 0.8878, 0.8612], ["O", 0.1332, 0.6706, 0.9049], ["O", 0.9348, 0.6318, 0.8666], ["O", 0.9146, 0.0779, 0.801], ["Al", 0.4886, 0.7798, 0.9418], ["Sn", 0.7785, 0.7945, 0.9394], ["O", 0.0055, 0.567, 0.9591], ["O", 0.3827, 0.7058, 0.856], ["Sn", 0.9534, 0.818, 0.7384], ["O", 0.22, 0.2168, 0.7972], ["O", 0.912, 0.1818, 0.7452], ["Al", 0.7766, 0.937, 0.784], ["O", 0.6226, 0.681, 0.8519], ["O", 0.4849, 0.9171, 0.812], ["O", 0.3719, 0.5298, 0.7056], ["O", 0.022, 0.0032, 0.6512], ["Sn", 0.4918, 0.6683, 0.7687], ["Sn", 0.5668, 0.0755, 0.78], ["O", 0.0939, 0.2414, 0.9591], ["O", 0.5017, 0.1666, 0.9166], ["O", 0.8432, 0.9008, 0.753], ["O", 0.6598, 0.8748, 0.9618], ["Sn", 0.1894, 0.356, 0.8822], ["Sn", 0.0752, 0.2366, 0.7769], ["Al", 0.4767, 0.3011, 0.6746], ["Al", 0.4465, 0.4988, 0.928], ["Al", 0.3783, 0.2313, 0.7886], ["Al", 0.828, 0.5283, 0.943], ["Sn", 0.4665, 0.8562, 0.7218], ["O", 0.832, 0.2228, 0.6515], ["O", 0.0268, 0.3553, 0.9081], ["O", 0.8094, 0.193, 0.9538], ["Al", 0.8415, 0.2949, 0.7421], ["O", 0.3363, 0.838, 0.6907], ["O", 0.133, 0.4794, 0.8576], ["O", 0.8091, 0.3168, 0.7037], ["Al", 0.7869, 0.0074, 0.7291], ["O", 0.0047, 0.4513, 0.7502], ["O", 0.2129, 0.83, 0.6472], ["O", 0.3772, 0.5638, 0.8088], ["O", 0.6839, 0.249, 0.7578], ["O", 0.4793, 0.4771, 0.6525], ["Al", 0.4311, 0.0136, 0.8384], ["Al", 0.8758, 0.9082, 0.6751], ["Al", 0.406, 0.4025, 0.7284], ["O", 0.1169, 0.3649, 0.6917], ["O", 0.0189, 0.3509, 0.8029], ["Sn", 0.7476, 0.6403, 0.8805], ["O", 0.1951, 0.2927, 0.6473], ["Sn", 0.1912, 0.5069, 0.7272], ["O", 0.1074, 0.5902, 0.6992], ["O", 0.6496, 0.0228, 0.7061], ["O", 0.3571, 0.3615, 0.8586], ["O", 0.6401, 0.7844, 0.8], ["Sn", 0.9967, 0.5535, 0.7864], ["O", 0.2281, 0.8464, 0.961], ["O", 0.5273, 0.3716, 0.8062], ["O", 0.9687, 0.9415, 0.9596], ["O", 0.3166, 0.5055, 0.9082], ["O", 0.4167, 0.4302, 0.9629], ["O", 0.4178, 0.9789, 0.746], ["Sn", 0.6531, 0.1614, 0.6777], ["O", 0.6956, 0.3678, 0.9626], ["Sn", 0.4602, 0.2818, 0.8872], ["O", 0.7764, 0.6392, 0.9652], ["Sn", 0.9681, 0.4757, 0.8853], ["O", 0.2968, 0.1159, 0.9607], ["Al", 0.3366, 0.9845, 0.6685], ["O", 0.703, 0.1759, 0.8146], ["O", 0.5681, 0.4693, 0.9072], ["Sn", 0.67, 0.6117, 0.6773], ["Sn", 0.4957, 0.4986, 0.8313], ["O", 0.5023, 0.1913, 0.8534], ["O", 0.7136, 0.8042, 0.6548], ["O", 0.5112, 0.5146, 0.7568], ["O", 0.9592, 0.6703, 0.7582], ["Al", 0.3755, 0.8264, 0.8814], ["Al", 0.2502, 0.5938, 0.8303], ["O", 0.4031, 0.8475, 0.9194], ["Sn", 0.6852, 0.3393, 0.83], ["O", 0.0316, 0.5432, 0.6471], ["Al", 0.915, 0.0029, 0.8771], ["O", 0.201, 0.9654, 0.9148], ["O", 0.8384, 0.3296, 0.8564], ["O", 0.53, 0.9664, 0.8661], ["O", 0.5025, 0.015, 0.6503], ["O", 0.671, 0.9849, 0.7633], ["O", 0.6242, 0.3071, 0.6533], ["O", 0.5627, 0.6803, 0.9295], ["O", 0.8037, 0.4011, 0.9148], ["O", 0.3348, 0.1455, 0.6482], ["Al", 0.2053, 0.6879, 0.6684], ["O", 0.5196, 0.0587, 0.9607], ["Sn", 0.0921, 0.8205, 0.8833], ["Sn", 0.8911, 0.2022, 0.8329], ["Sn", 0.138, 0.0946, 0.9352], ["O", 0.9669, 0.0871, 0.9138]]}, "structure_after_r2scan": {"lattice_angstrom": [[9.567, 5.524, 0.0], [-9.567, 5.524, 0.0], [0.0, 0.0, 45.901]], "sites_fractional": [["Ga", 0.0051, 0.5022, 0.6084], ["Ga", 0.1707, 0.8296, 0.609], ["Ga", 0.0043, 0.9969, 0.6111], ["Ga", 0.1705, 0.3243, 0.6096], ["Ga", 0.3318, 0.6554, 0.6126], ["Ga", 0.3364, 0.1626, 0.6082], ["Ga", 0.4989, 0.4949, 0.6114], ["Ga", 0.6731, 0.8266, 0.6147], ["Ga", 0.5027, 0.9977, 0.6109], ["Ga", 0.6658, 0.3312, 0.6132], ["Ga", 0.8313, 0.6562, 0.6119], ["Ga", 0.836, 0.1721, 0.6122], ["N", 0.1738, 0.6655, 0.5955], ["N", 0.3373, 0.9968, 0.5956], ["N", 0.1672, 0.1577, 0.5953], ["N", 0.3348, 0.4946, 0.5967], ["N", 0.5039, 0.8269, 0.6004], ["N", 0.5026, 0.3323, 0.597], ["N", 0.6663, 0.6623, 0.5978], ["N", 0.8345, 1.0, 0.6], ["N", 0.6685, 0.1661, 0.5975], ["N", 0.8326, 0.4918, 0.5967], ["N", 0.9988, 0.8266, 0.5981], ["N", 0.0051, 0.3316, 0.5976], ["Ga", 0.1683, 0.6668, 0.5539], ["Ga", 0.3341, 0.9996, 0.5539], ["Ga", 0.1665, 0.1654, 0.5537], ["Ga", 0.3339, 0.4999, 0.5546], ["Ga", 0.5006, 0.8319, 0.5561], ["Ga", 0.5012, 0.3341, 0.5546], ["Ga", 0.6664, 0.6663, 0.5552], ["Ga", 0.8328, 0.9999, 0.5558], ["Ga", 0.6669, 0.1674, 0.5551], ["Ga", 0.8323, 0.4985, 0.5547], ["Ga", 0.9994, 0.8321, 0.555], ["Ga", 0.0005, 0.3328, 0.5547], ["N", 0.0, 0.5, 0.5407], ["N", 0.1667, 0.8333, 0.5407], ["N", 0.0, 0.0, 0.5407], ["N", 0.1667, 0.3333, 0.5407], ["N", 0.3333, 0.6667, 0.5407], ["N", 0.3333, 0.1667, 0.5407], ["N", 0.5, 0.5, 0.5407], ["N", 0.6667, 0.8333, 0.5407], ["N", 0.5, 0.0, 0.5407], ["N", 0.6667, 0.3333, 0.5407], ["N", 0.8333, 0.6667, 0.5407], ["N", 0.8333, 0.1667, 0.5407], ["Ga", 0.0, 0.5, 0.4981], ["Ga", 0.1667, 0.8333, 0.4981], ["Ga", 0.0, 0.0, 0.4981], ["Ga", 0.1667, 0.3333, 0.4981], ["Ga", 0.3333, 0.6667, 0.4981], ["Ga", 0.3333, 0.1667, 0.4981], ["Ga", 0.5, 0.5, 0.4981], ["Ga", 0.6667, 0.8333, 0.4981], ["Ga", 0.5, 0.0, 0.4981], ["Ga", 0.6667, 0.3333, 0.4981], ["Ga", 0.8333, 0.6667, 0.4981], ["Ga", 0.8333, 0.1667, 0.4981], ["N", 0.1667, 0.6667, 0.4842], ["N", 0.3333, 1.0, 0.4842], ["N", 0.1667, 0.1667, 0.4842], ["N", 0.3333, 0.5, 0.4842], ["N", 0.5, 0.8333, 0.4842], ["N", 0.5, 0.3333, 0.4842], ["N", 0.6667, 0.6667, 0.4842], ["N", 0.8333, 1.0, 0.4842], ["N", 0.6667, 0.1667, 0.4842], ["N", 0.8333, 0.5, 0.4842], ["N", 0.0, 0.8333, 0.4842], ["N", 1.0, 0.3333, 0.4842], ["Ga", 0.1667, 0.6667, 0.4415], ["Ga", 0.3333, 1.0, 0.4415], ["Ga", 0.1667, 0.1667, 0.4415], ["Ga", 0.3333, 0.5, 0.4415], ["Ga", 0.5, 0.8333, 0.4415], ["Ga", 0.5, 0.3333, 0.4415], ["Ga", 0.6667, 0.6667, 0.4415], ["Ga", 0.8333, 1.0, 0.4415], ["Ga", 0.6667, 0.1667, 0.4415], ["Ga", 0.8333, 0.5, 0.4415], ["Ga", 0.0, 0.8333, 0.4415], ["Ga", 1.0, 0.3333, 0.4415], ["N", 0.0, 0.5, 0.4276], ["N", 0.1667, 0.8333, 0.4276], ["N", 0.0, 0.0, 0.4276], ["N", 0.1667, 0.3333, 0.4276], ["N", 0.3333, 0.6667, 0.4276], ["N", 0.3333, 0.1667, 0.4276], ["N", 0.5, 0.5, 0.4276], ["N", 0.6667, 0.8333, 0.4276], ["N", 0.5, 0.0, 0.4276], ["N", 0.6667, 0.3333, 0.4276], ["N", 0.8333, 0.6667, 0.4276], ["N", 0.8333, 0.1667, 0.4276], ["Ga", 0.0, 0.5, 0.3849], ["Ga", 0.1667, 0.8333, 0.3849], ["Ga", 0.0, 0.0, 0.3849], ["Ga", 0.1667, 0.3333, 0.3849], ["Ga", 0.3333, 0.6667, 0.3849], ["Ga", 0.3333, 0.1667, 0.3849], ["Ga", 0.5, 0.5, 0.3849], ["Ga", 0.6667, 0.8333, 0.3849], ["Ga", 0.5, 0.0, 0.3849], ["Ga", 0.6667, 0.3333, 0.3849], ["Ga", 0.8333, 0.6667, 0.3849], ["Ga", 0.8333, 0.1667, 0.3849], ["N", 0.1667, 0.6667, 0.371], ["N", 0.3333, 1.0, 0.371], ["N", 0.1667, 0.1667, 0.371], ["N", 0.3333, 0.5, 0.371], ["N", 0.5, 0.8333, 0.371], ["N", 0.5, 0.3333, 0.371], ["N", 0.6667, 0.6667, 0.371], ["N", 0.8333, 1.0, 0.371], ["N", 0.6667, 0.1667, 0.371], ["N", 0.8333, 0.5, 0.371], ["N", 0.0, 0.8333, 0.371], ["N", 1.0, 0.3333, 0.371], ["H", 0.3333, 1.0, 0.3488], ["H", 0.1667, 0.1667, 0.3488], ["H", 0.3333, 0.5, 0.3488], ["H", 0.5, 0.8333, 0.3488], ["H", 0.6667, 0.6667, 0.3488], ["H", 0.6667, 0.1667, 0.3488], ["H", 0.8333, 0.5, 0.3488], ["H", 0.0, 0.8333, 0.3488], ["H", 1.0, 0.3333, 0.3488], ["Ga", 0.9983, 0.5117, 0.9994], ["Ga", 0.1734, 0.8409, 1.0], ["Ga", 0.9956, 0.9974, 0.9999], ["Ga", 0.1622, 0.3289, 0.9969], ["Ga", 0.3295, 0.6666, 0.0013], ["Ga", 0.3322, 0.1693, 0.9999], ["Ga", 0.4923, 0.4983, 0.9986], ["Ga", 0.663, 0.8426, 0.0021], ["Ga", 0.5016, 0.0121, 0.0003], ["Ga", 0.667, 0.3418, 0.0021], ["Ga", 0.8261, 0.6696, 0.0038], ["Ga", 0.8289, 0.174, 0.9965], ["N", 0.166, 0.671, 0.0145], ["N", 0.3348, 0.0061, 0.0151], ["N", 0.1629, 0.1657, 0.0134], ["N", 0.324, 0.4972, 0.0137], ["N", 0.4946, 0.8395, 0.014], ["N", 0.4974, 0.3352, 0.0142], ["N", 0.6563, 0.6709, 0.0148], ["N", 0.8347, 0.0097, 0.0131], ["N", 0.6702, 0.1742, 0.0143], ["N", 0.8338, 0.5064, 0.0157], ["N", 0.0013, 0.8347, 0.014], ["N", 0.998, 0.3398, 0.0108], ["Ga", 0.1663, 0.6671, 0.0566], ["Ga", 0.3337, 0.0009, 0.0568], ["Ga", 0.1666, 0.167, 0.056], ["Ga", 0.3316, 0.4988, 0.056], ["Ga", 0.4987, 0.8342, 0.0566], ["Ga", 0.4992, 0.3333, 0.0565], ["Ga", 0.6638, 0.6663, 0.0569], ["Ga", 0.8343, 0.0025, 0.0561], ["Ga", 0.6678, 0.1674, 0.0565], ["Ga", 0.834, 0.5004, 0.0574], ["Ga", 0.0013, 0.834, 0.0566], ["Ga", 0.9999, 0.3341, 0.0549], ["N", 0.0, 0.5, 0.0705], ["N", 0.1667, 0.8333, 0.0705], ["N", 0.0, 0.0, 0.0705], ["N", 0.1667, 0.3333, 0.0705], ["N", 0.3333, 0.6667, 0.0705], ["N", 0.3333, 0.1667, 0.0705], ["N", 0.5, 0.5, 0.0705], ["N", 0.6667, 0.8333, 0.0705], ["N", 0.5, 0.0, 0.0705], ["N", 0.6667, 0.3333, 0.0705], ["N", 0.8333, 0.6667, 0.0705], ["N", 0.8333, 0.1667, 0.0705], ["Ga", 0.0, 0.5, 0.1132], ["Ga", 0.1667, 0.8333, 0.1132], ["Ga", 0.0, 0.0, 0.1132], ["Ga", 0.1667, 0.3333, 0.1132], ["Ga", 0.3333, 0.6667, 0.1132], ["Ga", 0.3333, 0.1667, 0.1132], ["Ga", 0.5, 0.5, 0.1132], ["Ga", 0.6667, 0.8333, 0.1132], ["Ga", 0.5, 0.0, 0.1132], ["Ga", 0.6667, 0.3333, 0.1132], ["Ga", 0.8333, 0.6667, 0.1132], ["Ga", 0.8333, 0.1667, 0.1132], ["N", 0.1667, 0.6667, 0.1271], ["N", 0.3333, 1.0, 0.1271], ["N", 0.1667, 0.1667, 0.1271], ["N", 0.3333, 0.5, 0.1271], ["N", 0.5, 0.8333, 0.1271], ["N", 0.5, 0.3333, 0.1271], ["N", 0.6667, 0.6667, 0.1271], ["N", 0.8333, 1.0, 0.1271], ["N", 0.6667, 0.1667, 0.1271], ["N", 0.8333, 0.5, 0.1271], ["N", 0.0, 0.8333, 0.1271], ["N", 1.0, 0.3333, 0.1271], ["Ga", 0.1667, 0.6667, 0.1697], ["Ga", 0.3333, 1.0, 0.1697], ["Ga", 0.1667, 0.1667, 0.1697], ["Ga", 0.3333, 0.5, 0.1697], ["Ga", 0.5, 0.8333, 0.1697], ["Ga", 0.5, 0.3333, 0.1697], ["Ga", 0.6667, 0.6667, 0.1697], ["Ga", 0.8333, 1.0, 0.1697], ["Ga", 0.6667, 0.1667, 0.1697], ["Ga", 0.8333, 0.5, 0.1697], ["Ga", 0.0, 0.8333, 0.1697], ["Ga", 1.0, 0.3333, 0.1697], ["N", 0.0, 0.5, 0.1837], ["N", 0.1667, 0.8333, 0.1837], ["N", 0.0, 0.0, 0.1837], ["N", 0.1667, 0.3333, 0.1837], ["N", 0.3333, 0.6667, 0.1837], ["N", 0.3333, 0.1667, 0.1837], ["N", 0.5, 0.5, 0.1837], ["N", 0.6667, 0.8333, 0.1837], ["N", 0.5, 0.0, 0.1837], ["N", 0.6667, 0.3333, 0.1837], ["N", 0.8333, 0.6667, 0.1837], ["N", 0.8333, 0.1667, 0.1837], ["Ga", 0.0, 0.5, 0.2263], ["Ga", 0.1667, 0.8333, 0.2263], ["Ga", 0.0, 0.0, 0.2263], ["Ga", 0.1667, 0.3333, 0.2263], ["Ga", 0.3333, 0.6667, 0.2263], ["Ga", 0.3333, 0.1667, 0.2263], ["Ga", 0.5, 0.5, 0.2263], ["Ga", 0.6667, 0.8333, 0.2263], ["Ga", 0.5, 0.0, 0.2263], ["Ga", 0.6667, 0.3333, 0.2263], ["Ga", 0.8333, 0.6667, 0.2263], ["Ga", 0.8333, 0.1667, 0.2263], ["N", 0.1667, 0.6667, 0.2403], ["N", 0.3333, 1.0, 0.2403], ["N", 0.1667, 0.1667, 0.2403], ["N", 0.3333, 0.5, 0.2403], ["N", 0.5, 0.8333, 0.2403], ["N", 0.5, 0.3333, 0.2403], ["N", 0.6667, 0.6667, 0.2403], ["N", 0.8333, 1.0, 0.2403], ["N", 0.6667, 0.1667, 0.2403], ["N", 0.8333, 0.5, 0.2403], ["N", 0.0, 0.8333, 0.2403], ["N", 1.0, 0.3333, 0.2403], ["H", 0.3333, 1.0, 0.2625], ["H", 0.1667, 0.1667, 0.2625], ["H", 0.3333, 0.5, 0.2625], ["H", 0.5, 0.8333, 0.2625], ["H", 0.6667, 0.6667, 0.2625], ["H", 0.6667, 0.1667, 0.2625], ["H", 0.8333, 0.5, 0.2625], ["H", 0.0, 0.8333, 0.2625], ["H", 1.0, 0.3333, 0.2625], ["O", 0.2279, 0.3741, 0.7485], ["O", 0.1356, 0.989, 0.7492], ["O", 0.2036, 0.005, 0.691], ["O", 0.3282, 0.6752, 0.9603], ["Al", 0.1821, 0.6902, 0.9437], ["O", 0.5754, 0.448, 0.7021], ["O", 0.0336, 0.199, 0.8612], ["O", 0.7903, 0.005, 0.8513], ["O", 0.1765, 0.6644, 0.8075], ["O", 0.0219, 0.9364, 0.8662], ["O", 0.8675, 0.6828, 0.9177], ["Sn", 0.3152, 0.0724, 0.7285], ["Sn", 0.5914, 0.8557, 0.8411], ["O", 0.2711, 0.2443, 0.9058], ["Al", 0.2996, 0.4441, 0.6724], ["O", 0.8015, 0.6055, 0.6496], ["Al", 0.6631, 0.2294, 0.9401], ["Sn", 0.9749, 0.3992, 0.6771], ["O", 0.8947, 0.0313, 0.6998], ["Al", 0.3625, 0.0142, 0.9397], ["O", 0.4203, 0.1049, 0.8015], ["Al", 0.1886, 0.144, 0.6691], ["O", 0.3368, 0.6919, 0.75], ["O", 0.599, 0.7913, 0.7295], ["Al", 0.9648, 0.2311, 0.9344], ["O", 0.398, 0.2525, 0.7492], ["O", 0.6521, 0.4715, 0.8561], ["O", 0.8309, 0.5005, 0.8068], ["O", 0.7904, 0.8452, 0.896], ["O", 0.4705, 0.1487, 0.6943], ["O", 0.3184, 0.285, 0.6929], ["O", 0.3021, 0.6084, 0.6526], ["O", 0.8571, 0.7678, 0.6991], ["O", 0.2828, 0.8979, 0.8616], ["O", 0.1365, 0.6783, 0.9055], ["O", 0.941, 0.6431, 0.8668], ["O", 0.9217, 0.085, 0.8016], ["Al", 0.4929, 0.7891, 0.9417], ["Sn", 0.7833, 0.8014, 0.9392], ["O", 0.0071, 0.5716, 0.9597], ["O", 0.3895, 0.7159, 0.8567], ["Sn", 0.9593, 0.8237, 0.7387], ["O", 0.2258, 0.2263, 0.7976], ["O", 0.9156, 0.1853, 0.7457], ["Al", 0.7844, 0.9437, 0.7846], ["O", 0.6265, 0.6884, 0.8526], ["O", 0.4904, 0.9235, 0.8123], ["O", 0.3767, 0.5355, 0.7058], ["O", 0.025, 0.0078, 0.6517], ["Sn", 0.4996, 0.6778, 0.7689], ["Sn", 0.572, 0.0815, 0.7803], ["O", 0.0982, 0.2477, 0.9592], ["O", 0.5054, 0.1747, 0.9171], ["O", 0.8477, 0.9039, 0.7536], ["O", 0.6626, 0.8785, 0.9623], ["Sn", 0.1944, 0.3657, 0.8823], ["Sn", 0.0796, 0.2427, 0.7769], ["Al", 0.4799, 0.3067, 0.6746], ["Al", 0.4539, 0.5117, 0.9276], ["Al", 0.3833, 0.2386, 0.7889], ["Al", 0.8306, 0.5337, 0.9433], ["Sn", 0.4693, 0.862, 0.7219], ["O", 0.8339, 0.2244, 0.6518], ["O", 0.0318, 0.3638, 0.9085], ["O", 0.8126, 0.1985, 0.954], ["Al", 0.847, 0.3, 0.7422], ["O", 0.3374, 0.8424, 0.6912], ["O", 0.1389, 0.49, 0.8579], ["O", 0.8139, 0.3213, 0.7039], ["Al", 0.7869, 0.008, 0.7294], ["O", 0.0103, 0.4566, 0.7502], ["O", 0.2142, 0.8335, 0.6476], ["O", 0.384, 0.5743, 0.8093], ["O", 0.6908, 0.2549, 0.7583], ["O", 0.483, 0.4797, 0.6528], ["Al", 0.4397, 0.0236, 0.8385], ["Al", 0.8792, 0.9123, 0.6755], ["Al", 0.412, 0.4095, 0.7287], ["O", 0.1217, 0.3685, 0.6922], ["O", 0.0236, 0.3576, 0.8029], ["Sn", 0.7514, 0.6456, 0.8808], ["O", 0.1985, 0.2973, 0.6477], ["Sn", 0.1967, 0.513, 0.7273], ["O", 0.1112, 0.5934, 0.6993], ["O", 0.6517, 0.0296, 0.7067], ["O", 0.363, 0.372, 0.8589], ["O", 0.647, 0.7918, 0.8005], ["Sn", 0.0032, 0.5582, 0.7867], ["O", 0.2303, 0.8511, 0.9613], ["O", 0.5327, 0.3787, 0.8064], ["O", 0.9716, 0.9481, 0.9596], ["O", 0.32, 0.5136, 0.9086], ["O", 0.4293, 0.4456, 0.9624], ["O", 0.4219, 0.9847, 0.7465], ["Sn", 0.656, 0.1667, 0.6778], ["O", 0.6998, 0.3729, 0.9629], ["Sn", 0.4625, 0.2883, 0.8877], ["O", 0.7788, 0.6453, 0.9653], ["Sn", 0.9735, 0.4848, 0.8855], ["O", 0.2993, 0.1214, 0.9609], ["Al", 0.3382, 0.9886, 0.6688], ["O", 0.7055, 0.1812, 0.8154], ["O", 0.5725, 0.4774, 0.9069], ["Sn", 0.6752, 0.6164, 0.6774], ["Sn", 0.5016, 0.5067, 0.8314], ["O", 0.5072, 0.1993, 0.8541], ["O", 0.7165, 0.8073, 0.6553], ["O", 0.5159, 0.522, 0.7572], ["O", 0.9649, 0.6766, 0.7588], ["Al", 0.3851, 0.8392, 0.8816], ["Al", 0.2579, 0.605, 0.8309], ["O", 0.4117, 0.862, 0.9195], ["Sn", 0.6905, 0.3469, 0.8302], ["O", 0.0351, 0.5447, 0.6473], ["Al", 0.9242, 0.0137, 0.8769], ["O", 0.2049, 0.9714, 0.9153], ["O", 0.8436, 0.3374, 0.8568], ["O", 0.5394, 0.9771, 0.8662], ["O", 0.5044, 0.0191, 0.6507], ["O", 0.6764, 0.9899, 0.7641], ["O", 0.6274, 0.3122, 0.6535], ["O", 0.5689, 0.6938, 0.9277], ["O", 0.8087, 0.4099, 0.9148], ["O", 0.3369, 0.1493, 0.6485], ["Al", 0.2077, 0.6915, 0.6684], ["O", 0.5225, 0.0651, 0.9613], ["Sn", 0.0994, 0.8304, 0.883], ["Sn", 0.8961, 0.2105, 0.8331], ["Sn", 0.1419, 0.1014, 0.9353], ["O", 0.9715, 0.0951, 0.9138]]}, "definitions": "The barrier for holes is the channel's valence edge less the insulator's, and that for electrons is the insulator's conduction edge less the channel's. By our own rule, the glass's valence edge passes over one filled level for every 20 anions, which in oxides usually puts it 0.2 to 0.7 eV under the highest, and with nitrogen can put it further. Its conduction edge passes over up to as many empty levels that are spread over fewer than ten atoms.", "run_times": ["r²SCAN and HSE06 on the channel's crystal (4 atoms): 11 s on 16 vCPUs (Intel Xeon).", "melt, quench and vibrations of the glass with PET-MAD, 6 runs (121 atoms): 2,527 to 3,013 s each on 4 vCPUs (AMD EPYC).", "r²SCAN relaxation of the glass in the DFT code, 6 runs (121 atoms): 102 to 208 s each on 16 vCPUs (AMD EPYC, Intel Xeon).", "levels of the glass in the DFT code, once with HSE06 and twice with dielectric-dependent PBE0, 6 runs (121 atoms): 276 to 430 s each on 16 vCPUs (AMD EPYC, Intel Xeon).", "melt and quench of the insulator on the channel with PET-MAD, 10 runs (298 atoms): 1,050 to 1,545 s each on 16 vCPUs (AMD EPYC).", "r²SCAN relaxation of the stack in the DFT code, 10 runs (388 atoms): 325 to 689 s each on 16 vCPUs (AMD EPYC, Intel Xeon)."]}